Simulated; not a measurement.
{"formula": "La2PdGa7", "space_group": "P4mm", "property": "optical response and colour of a metal", "method": {"name": "r²SCAN", "program": "dft", "known_error": "In our tests on 21 metals, its reflectance near 633 nm missed the measured one by 4 percentage points in the median, but by 19 to 28 in copper, TiN and AuAl₂, and in an earlier test by 38 in VN."}, "notes": ["The spectrum is that of independent particles, without local fields or spin–orbit coupling. The free electrons' damping isn't calculated, but taken as 0.1 eV. The transitions between bands are smeared by 0.1 eV, and their lifetimes, which would smooth peaks and dips, are left out.", "A reflectance is a flat surface's at normal incidence, and the colour is that of its mirror reflection in daylight. They and ε are means over polarisations. The film is free-standing and has that mean ε, and the sunlight is AM1.5G. The sphere is far smaller than the wavelength, and a value for a range is a mean over photon energy.", "r²SCAN misplaces the f levels of La, so the transitions from or to them are unreliable.", "The lowest plasmon is taken as the first energy at which ε₁ rises through zero with an ε₂ under 2, or under 5 if that zero is sharp. The strongest peak of energy loss can lie far higher. Over 8 eV ε₁ often grazes zero, so the plasmon can be many eV wide, and another zero could have counted. Its energy hasn't been tested against measurement."], "values": {"unscreened_plasma_energy_of_free_electrons_eV": 3.3, "least_unscreened_plasma_energy_over_polarisations_eV": 2.38, "polarisation_of_plasmon_and_onset": "across c", "lowest_plasmon_eV": 13.52, "interband_onset_eV": null, "reflectance_percent": {"450 nm": 58, "550 nm": 61, "633 nm": 62, "650 nm": 62}, "permittivity_at_633_nm": {"ε1": -4.8, "ε2": 28}, "interband_ε2": {"0.5 eV": 131, "0.75 eV": 67, "1 eV": 42, "1.25 eV": 34, "1.5 eV": 32, "2 eV": 27, "3 eV": 17, "5 eV": 7.6}, "plasmonic_quality_−ε1/ε2_at_633_nm": 0.17, "colour_CIELAB": {"L*": 82, "a*": 0, "b*": 2, "C*": 2}, "sunlight_absorbed_by_an_opaque_piece_percent": 36, "daylight_through_a_10_nm_film_percent": 18, "width_of_hyperbolic_range_eV": 0.0, "absorption_of_a_small_sphere_in_water_um2_per_um3": {"400 to 700 nm": 12, "700 to 1350 nm": 4.1}, "mean_interband_ε2_from_800_to_2500_nm": 55}, "structure": {"cell": {"a": 4.384, "c": 10.483}, "sites": [["La", "1a", 0, 0, 0], ["La", "1b", 0.5, 0.5, 0.4941], ["Pd", "1a", 0, 0, 0.3579], ["Ga", "1a", 0, 0, 0.5933], ["Ga", "1b", 0.5, 0.5, 0.1039], ["Ga", "1b", 0.5, 0.5, 0.8674], ["Ga", "2c", 0.5, 0, 0.2438], ["Ga", "2c", 0.5, 0, 0.7372]], "relaxed_in": "r²SCAN", "starting_structure": "a guess, made by putting other elements into another crystal's structure, and relaxing or resizing it with learned potentials"}, "ground_state": {"method": "r²SCAN", "program": "dft", "energy_above_hull_meV_per_atom": 0, "magnetic_order": "none"}, "notes_on_the_results": {"notes": ["The free electrons' plasma energy is 3.30 eV (3.7 across c and 2.4 along c). The plasmon is given for light polarised across c, where the crystal conducts best. With the transitions between bands, the lowest plasmon lies at 13.52 eV, where that polarisation's ε₁ rises through zero and ε₂, with the free electrons' part, is 0.33.", "For light polarised across c, the ε₂ of the transitions between bands is already over 1 at 0.3 eV, the lowest energy that is looked at, so no onset is given. A clear window, in which it stays under 1 just above the plasmon, is looked for only where the plasmon lies under 5 eV.", "At 633 nm, depending on the polarisation, it reflects 63% across c and 60% along c, a contrast of 4 points by the unrounded values.", "The absorption of a small sphere of it in water has no strong, clear peak between 0.5 and 5 eV, but rises to 69 μm² per μm³ by 5 eV. The sphere's plasmon needs ε₁ near −3.5 and a small ε₂.", "From 1.13 eV to 1.93 eV, ε₁ is negative for one polarisation and positive for another, and that is the widest of several such stretches. But to count as hyperbolic it has to be larger in size than ε₂ in both, and no such range is 0.05 eV wide. Within that stretch it comes nearest at 1.36 eV, where ε is −6.3 + 34i across c and 5.1 + 31i along c."]}, "run_times": {"this_property": ["r²SCAN single point with independent-particle optics (10 atoms, 294 k-points, 87 empty bands, k·p interpolation between the k-points): 49 min on 4 vCPUs (AMD EPYC)."]}}